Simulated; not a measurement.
{"film": "amorphous In–Ga–Zn oxide (In:Ga:Zn = 1:1:4)", "defect": "one H in an oxygen vacancy", "method": "Plane-wave PAW DFT in VASP 6.6.1, with the potentials In_d, Ga_d_GW, Zn, O and H, at 450 eV, in a periodic amorphous cell of about 72 metal atoms, made self-consistent at the one k-point (¼, ¼, ¼). Each run begins with a rough one in PBEsol, which in a charged cell gives a BRMIX warning, as it starts from neutral atoms. Every run is a single point at a structure that r²SCAN relaxed in our DFT code, in a cell that a learned potential had quenched. A defect's structure is a minimum from a search about one site. It needn't be the lowest there, nor its charge the stable one. The cell has one defect for about 100 O, and a uniform background cancels any charge. Its O are matched to the perfect film's by the least movement, which also names any vacant site, and a distance from the defect is from the nearest of that site and its H. r²SCAN and LAK are meta-GGAs, and HSE06 is a screened hybrid. A shift is a core electron's binding energy, as XPS sees it, less its element's mean in the perfect cell. An initial-state shift has no hole, and is that of the depth of r²SCAN's 1s level, for the metals too. A shift with the hole comes from the cost in total energy of taking an electron from one atom's O 1s, In 3d, Ga 2p or Zn 2p shell and out of the cell, while the valence electrons relax, without spin, and the atoms and the other core electrons are held. That cost less the 1s level's depth is set against its mean over eight O, or two atoms of that metal, drawn at random from the perfect cell, and the difference is added to the initial-state shift. A defect's cell is aligned with the perfect one on the levels of the half of the atoms that lie furthest from the defect. The atoms described are any hydroxyl's O, the nearest metal to any H on metal and, where electrons are trapped, the nearby metal or pair of metals whose spheres gain most s electrons in r²SCAN. Beside an H, those must also match the metals that hold the electrons in our DFT code. If that leaves no O or no metal, the most changed one is added, which is that within 4 Å whose 1s level the defect moves most, up or down. In, Ga and Zn count as bonded to O within 2.65, 2.35 and 2.5 Å, and to H within 2.45, 2.2 and 2.25, and H to O within 1.3.", "film's_making": "The film is modelled by 6 cubic, periodic and stoichiometric cells of 156 atoms, with no surface and no hydrogen of their own. A learned potential cooled each from a melt, at 10 K/ps from 1,900 to 700 K, at no pressure. 2 more of this film's cells were dropped for beginning to crystallise. r²SCAN relaxed the cells to zero pressure, though a cube keeps a shear stress of about 1 GPa, and aged them: it put a vacancy (neutral, and +2) or a proton at each O, or a hydride beside each metal atom, relaxed, undid that and relaxed again, and kept any form that was over 0.04 eV lower with no O–O or metal–metal bond. A wider search can still find lower ones. A sputtered or ALD film isn't made so, and its structure may differ.", "known_errors": "An initial-state shift can have the wrong sign beside a defect: in our first 450 or so defects, r²SCAN's hole added 0.4 to 1.0 eV at a hydroxyl, and took 0.3 to 1.0 eV from a metal with trapped electrons, 0.2 ± 0.1 from a hydride's metal and 0.1 ± 0.2 from an O beside a vacancy. Beside a charged defect that was alone, with no free carriers, the shifts would be roughly 0.2 eV higher for each positive charge and lower for each negative one, which can be 100% of them, and that isn't added. The few drawn atoms leave the zero of the shifts with a hole unsure by about 0.04 eV, or 8% of a shift of 0.5 eV. In five defects' cells, a cutoff of 600 eV or four k-points moved r²SCAN's shifts by at most 0.01 eV, or 2% of their mean size. Between gases, such shifts were within about 5% of those of PySCF with all electrons, though each metal had only two or three gases. No larger cell was tried, and no second code has repeated a film.", "lab_check": "Against hydroxyls' measured O 1s shifts in eight crystalline hydroxides and oxyhydroxides, r²SCAN's were 14% (0.16 eV) off on average, mostly too small, which passes our bar of 25%. LAK's and HSE06's were 12% off. In amorphous InGaZnO₄, ZnGa₂O₄ and ZnAl₂O₄, seven separations of O 1s from a metal's line, less the same in that metal's own oxide, were 92% (0.23 eV) off in r²SCAN, which misses that bar, though the sources themselves scatter by 0.1 to 0.3 eV. The shifts of metal–metal bonds in GaSe and InSe had the right sign and were 33% too small, but are too few for a test. No shift at a vacancy or a hydride was checked.", "series": "XPS shifts: single H atoms in oxygen vacancies in amorphous In–Ga–Zn oxide (In:Ga:Zn = 1:1:4)", "cell": {"name": "cell 4, site 125", "atoms_with_no_defect": "In12 Ga12 Zn48 O84", "side_Å": 12.52, "film's_density_g/cm³": 5.7}, "charge": "+1", "hydrogen_is": "H on metal", "metals_about_the_vacant_site_in_the_perfect_film": "InZn3", "atoms_within_4_Å_of_the_defect_or_described_below,_by_their_numbers_in_this_cell,_xyz_in_Å": "the vacant site: -0.25 0.10 0.17; H 155: 0.00 0.00 0.00; Zn 65: -0.38 -1.63 0.18; Zn 44: -0.15 0.59 -1.66; In 5: 0.39 0.89 2.13; Zn 25: -2.49 1.24 0.47; O 105: -1.76 1.67 -1.26; O 94: 1.57 -2.20 0.49; O 131: 1.51 2.10 0.96; O 122: -1.55 1.62 2.13; O 93: -1.84 -1.93 -1.14; O 79: 0.43 -0.98 2.89; O 87: -0.15 -0.61 -3.14; O 120: 0.87 2.19 -2.25; Zn 69: 2.92 -1.37 -0.77; O 152: -1.05 -2.90 1.43; O 115: -3.84 -0.12 0.23; Ga 14: -1.13 -1.97 2.99; O 76: 3.39 0.42 -1.33; In 10: 1.24 3.56 -0.60; Ga 15: -3.61 -1.33 -1.05; O 95: -2.67 -1.04 3.12", "atoms": [{"line": "O 1s of atom 105", "is": "the most changed O within 4 Å", "neighbours_(and_how_many_O_each_metal_has)": "Zn at 1.93 Å (4 O), Zn at 1.96 Å (4 O), Zn at 1.98 Å (3 O), Zn at 2.01 Å (4 O)", "from_the_defect_Å": 2.6, "in_the_perfect_film": "Zn at 1.92 Å (4 O), Zn at 1.96 Å (4 O), Zn at 1.97 Å (4 O), Zn at 2.03 Å (4 O)", "moved_from_there_Å": 0.13, "initial-state_shift_in_r²SCAN_eV": 0.09, "of_which_the_change_from_the_perfect_film_eV": 0.5, "shift_with_the_hole_eV": {"r²SCAN": 0.12, "LAK": 0.11, "HSE06": 0.11}}, {"line": "Zn 2p of atom 65", "is": "the nearest metal to an H on metal", "neighbours": "O at 1.91, 1.99 and 2.06 Å; H at 1.69 Å; nearest metal Zn at 2.89 Å", "from_the_defect_Å": 1.69, "in_the_perfect_film": "O at 1.88, 1.89, 2.02 and 2.08 Å; nearest metal Ga at 2.89 Å", "moved_from_there_Å": 0.16, "initial-state_shift_in_r²SCAN_eV": 0.98, "of_which_the_change_from_the_perfect_film_eV": 1.01, "shift_with_the_hole_eV": {"r²SCAN": 0.62, "LAK": 0.62, "HSE06": 0.63}}], "other_atoms_within_4_Å": {"columns": "the atom (and its neighbours), its distance from the defect in Å, its initial-state shift in r²SCAN, and the change in that from the perfect film, in eV", "rows": ["Zn 44 (3 O and 1 H, was 4 O) 1.77 0.60 0.81", "In 5 (4 O and 1 H, was 5 O) 2.20 0.25 0.67", "Zn 25 (4 O) 2.53 0.18 0.39", "O 94 (GaZn3) 2.74 0.38 0.09", "O 131 (In3Zn) 2.76 0.35 0.33", "O 122 (InZn3) 2.80 0.55 0.49", "O 93 (GaZn3) 2.90 0.18 0.08", "O 79 (InGaZn2) 3.00 0.23 0.29", "O 87 (Zn3) 3.20 -0.28 0.05", "O 120 (In2Zn2) 3.26 0.34 0.09", "Zn 69 (4 O) 3.31 0.41 -0.03", "O 152 (GaZn2) 3.35 -0.45 0.08", "O 115 (GaZn2) 3.59 -0.21 -0.01", "Ga 14 (4 O) 3.60 -0.48 0.08", "O 76 (In2GaZn) 3.67 0.48 -0.01", "In 10 (6 O) 3.82 -0.25 0.04", "Ga 15 (4 O) 3.85 0.06 -0.01", "O 95 (GaZn2) 3.97 -0.41 0.07"]}, "initial-state_shifts_in_r²SCAN_of_the_cell's_83_O": {"mean_change_from_the_perfect_film_of_the_12_within_4_Å_eV": 0.17, "greatest_eV": {"here": 1.4, "at_the_same_sites_in_the_perfect_film": 1.41}, "number_over_+0.8_eV": {"here": 3, "at_the_same_sites_in_the_perfect_film": 3}}, "rough_addition_to_the_shifts_beside_the_defect_if_it_were_alone,_with_no_background_or_free_carriers,_as_a_point_charge_in_the_film's_calculated_static_permittivity_eV": 0.22, "mean_seconds_for_one_hole_on_16_vCPUs,_with_the_last_two_starting_from_r²SCAN's_orbitals": {"the start in PBEsol": 284, "r²SCAN": 426, "LAK": 474, "HSE06": 3268}, "run_times": ["r²SCAN ground state, with core levels and field gradients, in VASP, 2 runs (156 atoms): 608 to 666 s each on 16 vCPUs (AMD EPYC).", "single points with a core hole in r²SCAN, then LAK, then HSE06, in VASP, 2 runs (156 atoms): 4,402 to 4,506 s each on 16 vCPUs (AMD EPYC).", "LAK ground state, with core levels and field gradients, in VASP (156 atoms): 637 s on 16 vCPUs (AMD EPYC).", "HSE06 ground state, with core levels and field gradients, in VASP (156 atoms): 2,531 s on 16 vCPUs (Intel Xeon)."]}